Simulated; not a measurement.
{"formula": "Mg2CoRuGe2", "space_group": "Ibam", "property": "relaxed structure and formation energy", "method": {"name": "r²SCAN", "program": "dft", "known_error": "On magnetic metals in our tests, it missed measured formation enthalpies by 0.08 eV per atom and volumes by 2% on average. Its competing phases and elements may have used any of our builds. Put on one zero, their energies agreed within 0.13 meV per atom in nine of ten, but about one magnetic run in fifty ended in another state."}, "notes": ["A learned potential took the relaxation's first steps, and DFT finished it. No distortion of lower symmetry was looked for, except any that an order of spins or orbitals brings, so the crystal may be unstable against one.", "The hull is built from a list of measured and predicted phases of these elements, in the same method. Most of those were relaxed by a learned potential and then loosely by DFT, which in a few left the potential's cell as it was.", "In our tests the cohesive energies of 22 transition metals missed by 0.4 eV per atom on average, and a compound carries its elements' errors in proportion.", "The states at the Fermi level are averaged over about 0.1 eV.", "Our list of phases has no other structure of this formula, so none was compared.", "r²SCAN puts the magnetic metals Cr, Fe and Co too low in energy beside many of their compounds, so one that has been made can seem unstable, most of all where that element is among its competing phases. In our tests, the formation energies of CoSb, Co₂P, Zr₂Co, HfCo₂, FeGe, FeSi and Cr₃Si lay about 0.1 to 0.2 eV per atom above measured ones, but those of Pt's alloys with Cr or Fe (CrPt₃, FePt, FePt₃ and Fe₃Pt) lay about as far below.", "r²SCAN can give a metal moments that are too large, or that the real one lacks, and can choose the wrong order."], "structure": {"cell": {"a": 5.678, "b": 11.891, "c": 5.821}, "sites": [["Mg", "8j", 0.2489, 0.1569, 0], ["Co", "4a", 0, 0, 0.25], ["Ru", "4b", 0.5, 0, 0.25], ["Ge", "8j", 0.2403, 0.8892, 0]], "relaxed_in": "r²SCAN", "before_relaxation": {"source": "a calculated one from the Alexandria database", "space_group": "Ibam", "cell": {"a": 5.728, "b": 12.024, "c": 5.82}, "sites": [["Mg", "8j", 0.2491, 0.1575, 0], ["Co", "4a", 0, 0, 0.25], ["Ru", "4b", 0.5, 0, 0.25], ["Ge", "8j", 0.2414, 0.8876, 0]]}}, "values": {"formation_energy_eV_per_atom": -0.29, "energy_above_hull_meV_per_atom": 2, "cohesive_energy_eV_per_atom": 3.99, "band_gap_eV": 0.0, "states_at_fermi_level_per_eV_per_atom": 0.3, "unenhanced_sommerfeld_coefficient_mJ_per_K2_per_mol_of_atoms": 0.7, "density_g_per_cm3": 5.98, "volume_Å3_per_atom": 16.38, "magnetic_order": "antiferromagnetic", "kind_of_order_is_decided_in_this_method": true, "net_moment_μB_per_formula_unit": 0.0, "dimensions_of_bonding": 3, "is_polar": false, "nearest_neighbours_Å": {"Co–Ge": 2.39, "Ru–Ge": 2.46, "Mg–Co": 2.76}, "neighbours": {"Mg": "2 Co at 2.76 Å, 2 Ru at 2.76 Å and 5 Ge at 2.76 to 2.96 Å [1 more Ge at 3.18 Å]", "Co": "4 Ge at 2.39 Å, 4 Mg at 2.76 Å and 2 Ru at 2.84 Å", "Ru": "4 Ge at 2.46 Å, 4 Mg at 2.76 Å, 2 Co at 2.84 Å and 2 Ru at 2.91 Å", "Ge": "2 Co at 2.39 Å, 2 Ru at 2.46 Å and 5 Mg at 2.76 to 2.96 Å [1 more Mg at 3.18 Å]"}, "shortest_distances_of_other_pairs_Å": {"Co–Co": 2.91, "Mg–Mg": 3.6, "Ge–Ge": 3.79}, "lowest_mixture_of_other_formulas": [{"formula": "Mg2Ge", "space_group": "Fm-3m", "share_of_atoms": 0.375, "formation_energy_eV_per_atom": -0.351, "structure_is_from": "the Materials Project"}, {"formula": "MgRuGe", "space_group": "P4/nmm", "share_of_atoms": 0.25, "formation_energy_eV_per_atom": -0.371, "structure_is_from": "OQMD"}, {"formula": "Ru2Ge3", "space_group": "Pbcn", "share_of_atoms": 0.208, "formation_energy_eV_per_atom": -0.326, "structure_is_from": "the Materials Project"}, {"formula": "Co", "share_of_atoms": 0.167}], "energy_above_that_mixture_meV_per_atom": 2}, "notes_on_the_results": {"notes": ["The formation energy is relative to hcp Mg, ferromagnetic fcc Co (lower in r²SCAN than its usual form), hcp Ru and diamond Ge.", "The relaxed crystal is itself among the listed phases, one from Alexandria.", "Its electrons could fill whole bands, but these overlap the next by at least 1.02 eV."]}, "run_times": {"relaxation_and_ground_state": ["The learned potential PET-OMat, first guess at the structure, which DFT may not use (12 atoms): 10 s on 4 vCPUs (AMD EPYC).", "r²SCAN single point, 2 runs (12 atoms): 14 s (245 k-points, light settings) and 19 s (48 k-points, spin-polarised) on 4 vCPUs (AMD EPYC).", "r²SCAN single point, 7 runs (spin-polarised): from 11 s (12 atoms, 245 k-points, light settings) to 75 s (24 atoms, 288 k-points) on 16 vCPUs (AMD EPYC), summing to 3.3 min.", "r²SCAN relaxation, 2 runs (spin-polarised): 19 s (12 atoms, 200 k-points, 5 steps) and 1.7 min (24 atoms, 288 k-points, 4 steps) on 16 vCPUs (AMD EPYC).", "r²SCAN single point, 5 runs (spin-polarised, light settings): from 48 s (12 atoms, 245 k-points) to 5.7 min (24 atoms, 128 k-points) on 16 vCPUs (AMD EPYC), summing to 12 min.", "r²SCAN single point with band energies (24 atoms, 288 k-points, bands at 182 k-points, spin-polarised): 2.4 min on 16 vCPUs (AMD EPYC).", "Together these used 5.2 vCPU-hours."]}}